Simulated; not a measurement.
{"formula": "Ag2BiScSe4", "space_group": "P2/m", "property": "band gap", "method": {"name": "HSE06, without phonons or spin–orbit coupling, but for the values that name the coupling", "program": "dft", "known_error": "In our tests on 56 compounds of Tl, Pb or Bi, HSE06 without spin–orbit coupling missed the measured gap by 0.5 eV on average, and was usually too wide."}, "notes": ["The change that spin–orbit coupling makes to the gap is from HSE06 made self-consistent with it.", "In our tests on 16 gaps under 4 eV, HSE06 with the coupling was 0.2 eV narrower than measured on average, and it can be 1 eV narrower in an ionic crystal.", "Coordinates of k are in the reciprocal axes of the conventional cell."], "structure": {"cell": {"a": 6.968, "b": 4.046, "c": 7.096, "beta": 109.87}, "sites": [["Ag", "1a", 0, 0, 0], ["Ag", "1f", 0, 0.5, 0.5], ["Bi", "1e", 0.5, 0.5, 0], ["Sc", "1g", 0.5, 0, 0.5], ["Se", "2m", 0.2508, 0, 0.7313], ["Se", "2n", 0.2623, 0.5, 0.267]], "relaxed_in": "r²SCAN", "starting_structure": "a calculated one from the Alexandria database"}, "values": {"band_gap_eV": 0.95, "gap_type": "indirect", "valence_top_at": "zone-boundary point k = (0, 0.5, 0)", "conduction_bottom_at": "zone-boundary point k = (0, 0, 0.5)", "least_direct_gap_eV": 1.68, "least_direct_gap_at": "zone-boundary point k = (0, 0, 0.5)", "band_gap_with_spin_orbit_eV": 0.69, "least_direct_gap_with_spin_orbit_eV": 1.39}, "ground_state": {"method": "r²SCAN", "program": "dft", "energy_above_hull_meV_per_atom": 35, "band_gap_eV": 0.64, "band_gap_with_spin_orbit_eV": 0.47, "magnetic_order": "none"}, "run_times": {"this_property": ["HSE06 single point with band energies (8 atoms, 80 k-points, bands at 6 k-points): 30 s on 16 vCPUs (AMD EPYC).", "HSE06 single point (8 atoms, 80 k-points): 88 s on 16 vCPUs (AMD EPYC).", "HSE06 single point (8 atoms, 16 k-points): 11 s on 16 vCPUs (AMD EPYC).", "HSE06+SOC single point (8 atoms, 16 k-points): 50 s on 16 vCPUs (AMD EPYC).", "Together these used 48 vCPU-minutes."]}}